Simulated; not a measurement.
{"formula": "MgAgSb", "space_group": "I-4c2", "property": "point defect", "of": {"defect": "Li on Mg's site"}, "method": {"name": "HSE06 supercell at one k-point, with the atoms held where r²SCAN left them after a search in PBEsol, and corrected for its size", "program": "VASP 6.6.1, with our DFT code for the band gap and the permittivities, and pydefect 0.10.1 for the correction"}, "notes": ["Charges from +1 to −1 were calculated, in a supercell of 96 atoms whose images lie 13.0 Å apart. There, at one mean-value k-point, away from Γ, VASP relaxed eight defect structures with PBEsol, and then, with r²SCAN, the best at each charge that the defect held. A relaxation stops, often at its first step in the second functional, once it is predicted to gain under 4 meV more in the first or 8 meV in the second, and that gain is counted. One that runs out of steps may have up to 50 meV left. The size correction (after Kumagai and Oba) uses a static permittivity of 31 to 32 by axis.", "Only the nearest neighbours are listed, so longer bonds may be left out.", "A shallow level's depth isn't the hybrid's own, since the model takes its mass and permittivity from the study in r²SCAN."], "caution": "Some of these results are doubtful; see the notes after them.", "structure": {"cell": {"a": 9.221, "c": 12.653}, "sites": [["Mg", "16i", 0.0276, 0.2809, 0.1133], ["Ag", "4a", 0, 0, 0.25], ["Ag", "4b", 0, 0, 0], ["Ag", "8e", 0.2801, 0.2801, 0.25], ["Sb", "16i", 0.0267, 0.2661, 0.3832]], "relaxed_in": "r²SCAN", "starting_structure": "a measured one from the Crystallography Open Database"}, "values": {"host_band_gap_eV": 0.3, "stable_charges": [0, -1], "transition_levels": [{"charges": "0/-1", "above_valence_band_eV": 0.0, "below_conduction_band_eV": 0.3, "kind": "shallow acceptor"}]}, "ground_state": {"method": "r²SCAN", "program": "our DFT code", "energy_above_hull_meV_per_atom": 23, "magnetic_order": "none"}, "notes_on_the_results": {"notes": ["VASP then ran HSE06 on two of the defect's structures and on the perfect cell, with the atoms held. Those are the states that were stable in r²SCAN or might become so, and the hybrid hasn't tested any other charge. The valence-band top is the perfect cell's highest level, moved by r²SCAN's step from its k-point to the true top, and the gap of 0.3 eV is HSE06's by our DFT code. These values leave out spin–orbit coupling, which hardly changes the ground state's gap.", "As the Fermi level rises through the gap, the defect's charge goes from 0 to −1. (0/−1) is shallow: no deeper state of its hole was found, and a hydrogen-like model with a calculated band mass of 0.26 free-electron masses binds it by under 0.01 eV. No positive state was found to be stable in the gap.", "Counting from the valence-band top, the study from r²SCAN's energies, in the same gap, has (0/−1) shallow, under 0.01 eV from the valence-band top by a hydrogen-like model.", "At a charge of −1, it has 4 Ag at 2.89 to 3.07 Å and 5 Sb at 2.94 to 3.43 Å, where Mg had 4 Ag at 2.90 to 3.12 Å and 5 Sb at 2.96 to 3.42 Å.", "In HSE06 some of the charge is in a band at a charge of 0, so that state is left out.", "These further numbers aren't settled. A state at a charge of 0 isn't counted, since some of the charge is in a band. If it is counted, then by HSE06's own states, at 0 and −1, (0/−1) lies 0.05 eV inside the valence band. The energy of so spread a hole depends on the cell. At its one k-point, the perfect crystal's highest filled level lies 0.19 eV below the valence-band top, and the hole gains up to 0.06 eV by exchange with itself.", "Another form of this crystal is 3 meV per atom lower, so this one may be unstable to a distortion that this supercell can't hold.", "The remaining notes are on the crystal's structure and ground state.", "In r²SCAN, a gap as narrow as this crystal's is often half the real one, or less."], "on_the_method": {"known_error": "Only two deep acceptors' levels were checked, which were 0.06 and 0.13 eV deeper than measured."}}, "run_times": {"this_property": ["Our DFT code, r²SCAN single point (24 atoms, 16 k-points): 24 s on 4 vCPUs (Intel Xeon).", "Our DFT code, HSE06 single point with band energies, 3 runs (24 atoms, 3×3×3 k-mesh): from 3.2 min (bands at 4 k-points) to 5.4 min (bands at 10 k-points) on 32 vCPUs (Intel Xeon), summing to 14 min.", "Our DFT code, r²SCAN single point with band energies (24 atoms, 75 k-points, bands at 4 k-points): 71 s on 4 vCPUs (Intel Xeon).", "Our DFT code, r²SCAN DFPT Γ-point phonons, permittivity and Born charges with their ground state (24 atoms, 75 k-points, 8×8×8 k-mesh for the density and further k-points of its own for the field's response): 21 min on 16 vCPUs (Intel Xeon).", "pydefect, finite-size charge corrections, 8 runs: 2 to 3 s each on 4 vCPUs (AMD EPYC), summing to 17 s.", "Its runs, timed or not, include those on the perfect crystal, and the semilocal search for the defect's structures."]}}